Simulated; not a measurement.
{"formula": "Tl2MgF8", "space_group": "C2/m", "property": "effective masses", "method": {"name": "r²SCAN without spin–orbit coupling or phonons, as the bare bands' conductivity masses, averaged over each edge's carriers at 300 K", "program": "The DFT code and BoltzTraP2 26.3.1", "known_error": "We have no test on bands as narrow as its holes', whose masses depend strongly on the functional, and whose real carriers often hop as small polarons, while in our tests the electrons' masses of 12 semiconductors were 8% off HSE06's."}, "notes": ["A carrier's mass is the harmonic mean over directions.", "The distance to the next band is the least at one k-point, among the states within 0.1 eV of the edge.", "Spin–orbit coupling on its heavy atoms can change the masses markedly.", "Values are capped at 50 mₑ. A heavier mass is only rough, and the interpolation's noise can make it far too light.", "Coordinates of k are in the reciprocal axes of the conventional cell.", "The remaining notes are on the crystal's structure and ground state.", "The gap of a halide in r²SCAN is typically 25 to 35% too narrow, by our tests."], "values": {"electron_mass_mₑ": 0.49, "electron_masses_by_direction_mₑ": {"at 5° from [10−1]": 0.46, "along b": 0.48, "at 29° from the normal to the ab plane": 0.54}, "electron_density_of_states_mass_mₑ": 0.48, "effective_density_of_conduction_states_at_300_K_per_cm3": 8.3e+18, "conduction_bottom_at": "Γ", "distance_to_the_next_conduction_band_eV": 2.53, "hole_mass_mₑ": 5.6, "hole_masses_by_direction_mₑ": {"at 18° from the normal to the ab plane": 2.6, "at 18° from a": 7.4, "along b": "over 50"}, "hole_density_of_states_mass_mₑ": 10, "effective_density_of_valence_states_at_300_K_per_cm3": 8.2e+20, "valence_top_at": "zone-boundary point k = (1, 0, 0)", "distance_to_the_next_valence_band_eV": 0.06}, "structure": {"cell": {"a": 9.101, "b": 6.9, "c": 4.789, "beta": 107.27}, "sites": [["Tl", "4i", 0.3245, 0, 0.5991], ["Mg", "2a", 0, 0, 0], ["F", "4i", 0.1355, 0, 0.7601], ["F", "4i", 0.4243, 0, 0.2217], ["F", "8j", 0.1431, 0.1915, 0.2608]], "relaxed_in": "r²SCAN", "starting_structure": "a calculated one from the Alexandria database"}, "ground_state": {"method": "r²SCAN", "program": "dft", "energy_above_hull_meV_per_atom": 16, "magnetic_order": "none"}, "notes_on_the_results": {"notes": ["Holes, whose edge lies at the zone-boundary point k = (1, 0, 0): 2.64 mₑ at 18° from the normal to the ab plane, 7.38 at 18° from a and 52 along b, with a harmonic mean of 5.63. Their density-of-states mass, with all bands and valleys, is 10.2 mₑ. At the edge's own wavevector, the next band lies 0.27 eV lower. Among the states within 0.1 eV of the edge, that vertical distance falls to about 0.06 eV."]}, "run_times": {"this_property": ["r²SCAN single point with band energies (11 atoms, 64 k-points, bands at 116 k-points): 13 s on 4 vCPUs (Intel Xeon).", "r²SCAN single point with band energies, 4 runs (11 atoms, 64 k-points): from 5 s (bands at 266 k-points) to 12 s (bands at 320 k-points) on 16 vCPUs (AMD EPYC), summing to 37 s.", "BoltzTraP2, band interpolation and Boltzmann transport (11 atoms, 5 bands, 642 irreducible k-points): 9 s on 4 vCPUs (Intel Xeon).", "Together these used 11 vCPU-minutes."]}}